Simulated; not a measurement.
{"formula": "Cs2CeThSe4", "space_group": "P2/m", "property": "Bader charges", "method": {"name": "r²SCAN+rVV10, with Bader's analysis of the density", "program": "our DFT code", "known_error": "In our tests on over 100 crystals, our DFT code's and VASP's mean charges of an element differed by 0.01 e in the median, and by about 0.3 e at most, in perchlorates, where our DFT code's match a calculation with all the electrons."}, "notes": ["A Bader charge is not an oxidation state: in a salt it's usually smaller, and in an alloy it also counts how the atoms share the space.", "Our own script averages the atoms' charges, and gives any maximum of the density on a bond between two like atoms of a non-metal or metalloid to those atoms.", "Electrons between the atoms, as in an electride, count as an atom's unless the density has a maximum there.", "The values leave out spin–orbit coupling.", "The remaining notes are on the crystal's structure and ground state.", "r²SCAN leaves the 4f electron of trivalent Ce at the Fermi level, which can make an insulator a metal. A partly filled 4f shell has several states in r²SCAN, and a calculation can end in one that is up to 0.1 eV per atom above the lowest.", "r²SCAN+rVV10 can give a metal moments that are too large, or that the real one lacks, and can choose the wrong order."], "caution": "The crystal's structure or ground state is in some doubt; see the notes after the results.", "structure": {"cell": {"a": 7.525, "b": 4.338, "c": 8.731, "beta": 106.65}, "sites": [["Cs", "1a", 0, 0, 0], ["Cs", "1e", 0.5, 0.5, 0], ["Ce", "1f", 0, 0.5, 0.5], ["Th", "1g", 0.5, 0, 0.5], ["Se", "2m", 0.2392, 0, 0.6944], ["Se", "2n", 0.2744, 0.5, 0.3055]], "relaxed_in": "r²SCAN+rVV10", "starting_structure": "a calculated one from the Alexandria database"}, "values": {"mean_charges_e": {"Cs": 0.74, "Ce": 1.72, "Th": 2.12, "Se": -1.33}, "mean_basin_volumes_Å3": {"Cs": 38.0, "Ce": 22.4, "Th": 23.5, "Se": 37.8}}, "ground_state": {"method": "r²SCAN+rVV10", "program": "our DFT code", "energy_above_hull_meV_per_atom": 16, "magnetic_order": "antiferromagnetic", "kind_of_order_is_decided_in_this_method": false}, "notes_on_the_results": {"notes": ["The remaining notes are on the crystal's structure and ground state.", "The magnetic order is undecided, since the lowest states are too close to rank with confidence."]}, "run_times": {"this_property": ["Our DFT code, r²SCAN+rVV10 single point with Bader charges (16 atoms, 160 k-points, spin-polarised): 3.3 min on 16 vCPUs (Intel Xeon)."]}}